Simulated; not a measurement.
{"subject": "Segregation of N to the coincidence interface of Mo(110) with β-Si3N4(0001)", "series": ["Guests at the coincidence interface of Mo(110) with β-Si3N4(0001), in which the guest changes", "N at the interfaces of Mo (bcc), in which the other material or the faces that meet changes"], "method": "Plane-wave PAW r²SCAN, at a cutoff of 510 eV, with no spin–orbit coupling, zero-point energy or entropy. The periodic cell has 202 sites and one guest for every 1.05 nm² of the interface, 7.7 Å from its images. Its size is fixed, and its second interface, whose atoms are held, is 13.0 Å away across the Mo. The learned potential PET-MAD proposed forms at the interface from 108 starts. r²SCAN relaxed 7 of those forms, mostly the likeliest to be lowest. The perfect crystal, in a cell of 128 sites, was searched likewise. The starts had the guest both on sites and in holes, and an atom that it replaces goes to the perfect crystal. A guest beside a vacancy wasn't tried, and a large one may lie lower there. Nor was it tried on the sites of the Si3N4 or inside that, where it may lie lower. Relaxations ran to 0.015 eV/Å, looser than the program's default, on 3 k-points with a Gaussian smearing of 0.25 eV. Each energy is a single point on 24 k-points, at a smearing of 0.15 eV, with a search for lower electronic states, extrapolated to no smearing. In those the program solves a few k-points and interpolates to the rest, which isn't its default, and the search's trials take a coarser mesh. The other cells' meshes are about as dense. The other methods are such single points on r²SCAN's lowest structures, scaled to their own volume of Mo: PBEsol (480 eV, lengths × 0.9932) and RPBE (480 eV, lengths × 1.008). Neighbours are an element's atoms up to 1.25 times as far as its nearest. A segregation energy is a form's energy less that of the guest's lowest form in the perfect crystal, so a negative one means that the interface binds it. Whether the guest would dissolve or precipitate isn't tested.", "known_errors": "In our tests on 6 cases at interfaces, twice the area moved the lowest segregation energy by 0.04 eV on average (8% of the mean size, and at most 0.11 eV), and the change in the work of separation by 0.07 eV on average (8% of the mean size, and at most 0.18 eV). Harder searches on other potentials found a form over 0.05 eV lower, in the bulk or at the interface, in none of 20 random cases, and on the faces in 4 of 20. None of those tests had a compound wire or SiO2. ", "lab_check": "Too few measurements could be compared to pass or fail our segregation energies at interfaces. Against the only one, a loosely measured enthalpy at Al's interface with Al₂O₃, r²SCAN bound the guest too weakly, by 57% of the measured size.", "clean_interface": {"method": "r²SCAN", "surface_cells_of_wire_and_partner": [15, 2], "angle_between_their_shortest_lattice_vectors_deg": 19.5, "wire_strain_percent": 0, "partner_principal_strains_percent": [3.6, 1.5], "wire_thickness_A": 13.0, "partner_thickness_A": 12.1, "wire_atoms_in_a_full_layer": 15, "wire_atoms_added_at_the_interface": 0, "wires_outer_layers": [{"atoms": 15, "spacing_from_the_partners_first_layer_A": 1.93}], "pairs_across_the_interface": {"Mo-N": {"shortest_A": 2.11, "within_2.7_A": {"pairs_per_nm2": 15.2, "mean_A": 2.3}}, "Mo-Si": {"shortest_A": 2.39, "within_3.18_A": {"pairs_per_nm2": 18.0, "mean_A": 2.68}}}, "work_of_separation_J_m2": 3.3, "parted_face": "The faces keep the interface's own arrangement or number of atoms, so they aren't both perfect.", "work_of_adhesion_against_a_perfect_face_J_m2": 3.16, "work_of_parting_one_layer_within_the_wire_J_m2": 5.85, "found_by": "learned potentials' searches over translations and the number of the wire's atoms, with the lowest forms relaxed in r²SCAN. The orientation and termination were chosen, and the interface was kept sharp."}, "in_the_perfect_crystal": [{"form": "interstitial", "r²SCAN": {"nearest_site_of_the_clean_cell_A": 1.58, "guest_to_neighbours_A": {"Mo": [1.93, 1.93, 2.19, 2.19, 2.19, 2.19]}, "guest_Voronoi_volume_A3": 9.2, "largest_move_of_the_host_A": 0.35, "guest_Bader_charge_e": -1.54}}, {"form": "in place of Mo", "r²SCAN": {"site_without_the_guest": {"neighbours": "14 Mo at a mean 2.91 Å", "Voronoi_volume_A3": 15.6}, "guest_off_that_site_A": 1.37, "guest_to_neighbours_A": {"Mo": [2.03, 2.12, 2.12, 2.12, 2.12]}, "guest_Voronoi_volume_A3": 12.8, "largest_move_of_the_host_A": 0.25, "guest_Bader_charge_e": -1.41, "above_the_lowest_eV": 1.05}}], "at_the_interface": [{"form": "interstitial, 1.0 Å from the plane", "such_places_per_nm2": 0.95, "r²SCAN": {"nearest_site_of_the_clean_cell_A": 1.56, "guest_to_neighbours_A": {"Mo": [1.95, 2.02, 2.1, 2.11, 2.14]}, "guest_Voronoi_volume_A3": 10.6, "largest_move_of_the_host_A": 0.45, "guest_Bader_charge_e": -1.46, "segregation_energy_eV": -2.03}}, {"form": "interstitial, 0.2 Å from the plane", "such_places_per_nm2": 0.95, "r²SCAN": {"nearest_site_of_the_clean_cell_A": 1.42, "guest_to_neighbours_A": {"Si": [1.68], "Mo": [2.02, 2.08, 2.17, 2.37]}, "guest_Voronoi_volume_A3": 10.5, "largest_move_of_the_host_A": 0.3, "guest_Bader_charge_e": -1.83, "segregation_energy_eV": -2.0}}, {"form": "interstitial, on the plane", "such_places_per_nm2": 0.95, "r²SCAN": {"nearest_site_of_the_clean_cell_A": 1.45, "guest_to_neighbours_A": {"Si": [1.67], "Mo": [1.96, 1.97, 2.22]}, "guest_Voronoi_volume_A3": 10.9, "largest_move_of_the_host_A": 0.3, "guest_Bader_charge_e": -1.78, "segregation_energy_eV": -1.61}}, {"form": "interstitial, on the plane", "such_places_per_nm2": 0.95, "r²SCAN": {"nearest_site_of_the_clean_cell_A": 1.67, "guest_to_neighbours_A": {"Si": [1.71], "Mo": [1.99, 2.0, 2.12]}, "guest_Voronoi_volume_A3": 11.1, "largest_move_of_the_host_A": 0.24, "guest_Bader_charge_e": -1.77, "segregation_energy_eV": -1.14}}, {"form": "interstitial, 0.2 Å from the plane, towards the Si3N4", "such_places_per_nm2": 0.95, "r²SCAN": {"nearest_site_of_the_clean_cell_A": 1.74, "guest_to_neighbours_A": {"Si": [1.77], "Mo": [1.96, 2.01, 2.28], "N": [2.39, 2.94]}, "guest_Voronoi_volume_A3": 12.5, "largest_move_of_the_host_A": 0.22, "guest_Bader_charge_e": -1.65, "segregation_energy_eV": -0.96}}, {"form": "in place of Mo, 0.8 Å from the plane", "such_places_per_nm2": 0.95, "r²SCAN": {"site_without_the_guest": {"neighbours": "1 Si at a mean 2.48 Å, 9 Mo at a mean 2.79 Å and 5 N at a mean 3.40 Å", "Voronoi_volume_A3": 15.3}, "guest_off_that_site_A": 1.23, "guest_to_neighbours_A": {"Si": [1.77], "Mo": [2.13, 2.16, 2.23, 2.31]}, "guest_Voronoi_volume_A3": 12.9, "largest_move_of_the_host_A": 0.24, "guest_Bader_charge_e": -1.75, "segregation_energy_eV": -0.87}}], "lowest_form": {"segregation_energy_eV": {"r²SCAN": -2.03, "PBEsol": -1.92, "RPBE": -1.89}, "agreement": "The methods agree on the sign. In r²SCAN, PBEsol and RPBE the interface binds the guest. They span 0.14 eV, or 7% of the largest."}, "cohesion": {"method": "The cell is parted between its two materials by 13 Å of vacuum, with a dipole correction, and relaxed. The change in the work of separation is the guest's energy on the faces less that in its lowest form at the interface (Rice and Wang's measure), so a positive one strengthens it and a negative one embrittles it. This is ideal brittle parting, with no plasticity, and it matters only as far as the guest gathers there. r²SCAN relaxed 5 of the potential's forms on the faces. The two materials stay joined at the cell's second interface.", "lab_check": "This sort missed its lab check, of the sign of a guest's effect on adhesion. With the guest in the lowest form that counted on either face, r²SCAN (in some cases r²SCAN+rVV10) had the right sign in 12 of 13 cases where it lowers a measured adhesion, and in 6 of 11 where it raises one (3 of 11 before we found values on oxides' faces unsound, and stopped counting them). With the guest kept on the wire's face those were 9 of 13 and 9 of 11. Most of the measurements are loose, and a bare face can be far more reactive than a real one.", "doubts": ["Some of these results are doubtful; see the notes after them."], "with_the_guest_on_the_face_of_the_wire": {"form": "added, 1.1 Å beyond the outermost plane of the face of Mo", "r²SCAN": {"guest_to_neighbours_A": {"Mo": [1.95, 1.96, 2.07]}, "largest_move_of_the_host_A": 0.45, "guest_Bader_charge_e": -1.28, "change_in_work_function_eV": 0.09, "segregation_energy_eV": -2.64}}, "with_the_guest_on_the_face_of_the_other_material": {"form": "added, 0.5 Å beyond the outermost plane of the face of Si3N4", "r²SCAN": {"guest_to_neighbours_A": {"N": [1.24]}, "largest_move_of_the_host_A": 0.75, "guest_Bader_charge_e": -0.72, "change_in_work_function_eV": -0.06}}, "notes_on_the_results": {"doubts": ["In r²SCAN, on the faces, the final single point has forces of up to 0.53 eV/Å, so the form may lie somewhat lower.", "So its faces are metastable, and the value of a guest that disturbs them is unsure by up to about 0.9 eV.", "The bare Si3N4 is rough and soft. "]}}, "structure": {"about": "The lowest form at the interface, relaxed in r²SCAN, in Å, from the guest outwards. The interface is normal to z.", "cell": [[0.0, 7.718, 0.0], [-13.643, 0.0, 0.0], [-1.589, -1.195, 25.086]], "atoms": "N 0.00 0.00 0.00; Mo 1.12 1.57 0.28; Mo -1.25 -1.59 0.04; Mo -1.72 1.20 -0.16; Mo 1.60 -1.37 -0.02; Mo -0.10 -0.06 -2.13; N 0.29 -2.36 1.81; N -1.79 1.22 2.18; Si -2.48 -0.41 2.03; N 0.49 0.11 3.26; Mo 2.63 -0.04 -2.24; N 2.65 1.32 1.92; Mo 0.79 -2.63 -2.26; Mo -1.04 2.54 -2.27; Si -0.19 -1.52 3.29; Mo -2.88 -0.06 -2.20; Mo 1.70 2.49 -2.22; Si -0.59 1.47 3.42; Mo -0.17 3.79 -0.13; Mo 3.65 1.10 -0.05; Mo -1.98 -2.60 -2.26; Si 2.23 0.35 3.31; N -1.94 -1.28 3.41; Mo -3.87 -1.46 0.14; Si -3.12 2.31 1.87; Si 0.97 3.70 2.02; Si 3.34 -2.11 1.97; N -4.17 -0.09 1.78; N 0.40 2.92 3.46; Mo 4.49 -1.32 -0.10; N 2.96 -1.23 3.41; Mo 0.78 1.23 -4.46; Mo 2.71 -3.84 -0.20; Mo -2.90 3.76 -0.03; Mo -1.04 -1.34 -4.46; Mo -4.64 1.24 0.06; Mo 3.53 -2.61 -2.28; Mo 1.69 -1.34 -4.46; Mo -1.94 1.22 -4.44; Mo -3.79 2.51 -2.19; N 2.70 -3.74 2.07; Si 3.84 2.63 1.97; N 0.26 -2.34 4.77; N -1.58 1.55 4.86; N -4.19 -3.08 1.53; Mo 4.45 2.50 -2.24; N 2.73 1.17 4.79; N -3.82 2.68 3.40; Si -3.03 -1.30 4.75; Mo 3.51 1.23 -4.48; Mo 5.34 -0.05 -2.31; Mo -4.69 -2.66 -2.23; Mo -0.13 3.80 -4.48; N 5.08 -2.41 1.86; Mo -3.77 -1.34 -4.46; Mo -5.57 -0.05 -2.22; Si -3.35 1.74 4.79; N -4.07 0.13 4.70; Si -5.91 -0.22 1.92; N 0.46 0.14 6.21; Si 3.46 -2.12 4.82; Si 0.99 -3.94 4.85; Mo 6.23 1.27 0.06; Si -0.26 -1.47 6.19; N 4.83 2.52 3.40; Mo 2.61 3.80 -4.47; Mo 4.43 -1.33 -4.47; Si -0.59 1.56 6.27; Mo -2.86 3.80 -4.47; Mo -4.67 1.24 -4.44; Mo 5.37 -3.83 0.04; Si 2.22 0.33 6.23; Si -4.63 -3.51 3.21; Si 3.80 2.56 4.82; N -2.04 -1.34 6.20; Mo -6.54 -1.32 -0.22; N 2.75 -3.74 4.81; Mo -0.13 -0.08 -6.69; Mo -5.60 -3.81 0.14; N -4.12 -2.67 4.69; N -6.47 1.44 1.92; N 0.48 2.96 6.29; N 2.99 -1.26 6.25; Mo 6.23 -2.69 -2.28; Mo 2.60 -0.08 -6.69; Mo -1.03 2.50 -6.70; Mo 0.79 -2.64 -6.69; Mo -2.85 -0.05 -6.68; Mo -6.51 2.50 -2.18; N -6.41 -0.98 3.39; Mo 1.68 2.51 -6.69; Si 6.15 -2.35 3.25; N 5.22 -2.32 4.76; Mo -1.95 -2.63 -6.70; Si -5.84 -0.08 4.77; Si 6.59 2.35 3.28; N -3.85 2.59 6.23; Mo 6.26 1.23 -4.46; Mo 5.34 3.80 -4.46; N 0.25 -2.30 7.63; Mo -6.48 -1.34 -4.48; Mo 3.50 -2.63 -6.70; N -1.59 1.60 7.70; N -6.39 -3.74 3.15; Mo -3.76 2.52 -6.68; Mo -5.57 3.80 -4.46; N 2.75 1.17 7.67; N -6.57 1.53 4.76; N 4.80 2.54 6.25; Si -3.03 -1.30 7.64; Mo 4.42 2.52 -6.67; Si -4.61 -3.53 6.16; Mo 5.34 -0.07 -6.68; Mo -4.67 -2.63 -6.69; Si -3.36 1.74 7.69; N -4.07 0.12 7.65; Si 1.01 -3.89 7.71; Mo -5.57 -0.05 -6.69; Si 3.49 -2.10 7.70; N -6.35 -0.90 6.22; Si 3.81 2.58 7.71; Mo 0.77 1.17 -8.90; N 2.77 -3.71 7.73; Mo -1.05 -1.35 -8.89; N -4.08 -2.71 7.61; Si 6.23 -2.31 6.19; N 0.47 0.19 9.13; Si -0.25 -1.42 9.04; Mo 1.70 -1.39 -9.01; Mo -1.96 1.23 -8.99; Si -0.58 1.61 9.12; N -2.02 -1.29 9.06; Si 2.24 0.35 9.12; Mo 6.25 -2.62 -6.70; N 5.25 -2.28 7.64; Mo 3.54 1.18 -8.84; N -6.36 -3.73 6.15; Si -5.83 -0.07 7.67; N 0.49 3.01 9.16; N 2.99 -1.26 9.14; Si -7.08 2.38 6.20; Mo -0.13 3.77 -8.95; Mo -3.76 -1.30 -8.93; Mo 2.60 3.80 -8.90; Mo 7.15 2.51 -6.68; Mo -2.86 3.79 -8.92; Mo 4.44 -1.34 -8.99; Mo -4.67 1.27 -8.91; N -6.59 1.52 7.64; N -3.87 2.56 9.14; N 4.81 2.57 9.14; N 0.32 -2.24 10.45; Si -4.59 -3.55 9.06; N -1.61 1.66 10.53; Mo 6.26 1.23 -8.87; N 2.79 1.22 10.51; Si -2.98 -1.28 10.53; Mo 5.35 3.87 -8.87; N -6.32 -0.93 9.11; Mo -5.60 3.81 -8.91; Mo -0.28 -0.17 -11.19; Si 6.24 -2.31 9.08; Mo 1.62 2.31 -10.92; Si -3.38 1.73 10.64; Si 1.00 -3.83 10.60; Si 3.45 -2.09 10.63; N -4.05 0.11 10.63; Mo 0.81 -2.62 -11.17; Mo 7.15 -1.30 -8.92; Mo 2.71 -0.05 -11.19; Mo -1.04 2.58 -11.17; Mo -1.89 -2.68 -11.05; N -4.01 -2.71 10.48; Mo -2.94 -0.09 -11.20; Si 3.86 2.60 10.64; N 2.77 -3.72 10.74; N -6.36 -3.74 9.09; Si -7.07 2.36 9.08; Si -0.20 -1.37 11.84; N 5.21 -2.28 10.50; Mo 4.42 2.52 -10.85; N 0.52 0.29 12.01; N -1.90 -1.22 11.84; Si -5.81 -0.13 10.59; Mo -3.76 2.62 -11.18; Si -0.64 1.75 11.95; Mo 3.43 -2.86 -11.29; Si 2.31 0.47 12.00; Mo -4.75 -2.57 -10.99; N 2.85 -1.20 11.99; N -6.55 1.46 10.48; Mo -5.60 0.16 -11.12; Mo 5.42 -0.09 -11.22; N 0.36 3.19 12.05; N -3.90 2.50 12.15; Mo 6.17 -2.65 -11.21; Si -4.58 -3.49 11.92; N 4.94 2.60 12.03; Mo 7.10 2.59 -11.10; N -6.24 -1.08 11.99; N -6.31 -3.78 11.84; Si -6.97 2.31 11.92; Si -7.42 -2.40 11.91"}, "run_times": ["relaxations with the learned potential PET-MAD, which propose the guest's sites, 4 runs (128 to 202 atoms): 57 to 715 s each on 16 vCPUs (AMD EPYC).", "r²SCAN relaxation, 12 runs (128 to 203 atoms): 151 to 2,114 s each on 8 vCPUs (AMD EPYC, Intel Xeon).", "r²SCAN single point, with a search for lower electronic states, in the DFT code, 2 runs (128 to 202 atoms): 35 to 65 s each on one H200.", "r²SCAN single point, with a search for lower electronic states, in the DFT code, 8 runs (128 to 203 atoms): 399 to 2,187 s each on 16 vCPUs (AMD EPYC, Intel Xeon, Intel Xeon 6975P-C, Intel Xeon Platinum 8488C).", "PBEsol stresses of the perfect crystal, for its lattice, in the DFT code (1 atoms): 5 s on 16 vCPUs (AMD EPYC).", "PBEsol single point, with a search for lower electronic states, in the DFT code, 3 runs (128 to 203 atoms): 269 to 739 s each on 16 vCPUs (AMD EPYC, Intel Xeon 6975P-C).", "RPBE stresses of the perfect crystal, for its lattice, in the DFT code (1 atoms): 4 s on 16 vCPUs (AMD EPYC).", "RPBE single point, with a search for lower electronic states, in the DFT code, 3 runs (128 to 203 atoms): 164 to 437 s each on 16 vCPUs (AMD EPYC, AMD EPYC 9R45).", "r²SCAN single point, with a search for lower electronic states, in the DFT code, 2 runs (202 to 203 atoms): 48 to 149 s each on one H100.", "PBEsol single point, with a search for lower electronic states, in the DFT code, 3 runs (202 to 203 atoms): 24 to 44 s each on one H100.", "RPBE single point, with a search for lower electronic states, in the DFT code, 2 runs (202 atoms): 27 to 33 s each on one H200.", "r²SCAN relaxation (202 atoms): 18 s on one H200.", "r²SCAN relaxation, 6 runs (202 to 203 atoms): 260 to 1,969 s each on 16 vCPUs (AMD EPYC, AMD EPYC 9R45, Intel Xeon).", "r²SCAN relaxation, 2 runs (202 to 203 atoms): 27 to 34 s each on one H100.", "r²SCAN single point, with a search for lower electronic states, in the DFT code, 2 runs (203 atoms): 780 to 1,728 s each on 32 vCPUs (AMD EPYC, Intel Xeon).", "PBEsol single point, with a search for lower electronic states, in the DFT code, 2 runs (203 atoms): 387 to 761 s each on 32 vCPUs (AMD EPYC, Intel Xeon).", "RPBE single point, with a search for lower electronic states, in the DFT code, 2 runs (203 atoms): 398 to 467 s each on 32 vCPUs (AMD EPYC, Intel Xeon).", "RPBE single point, with a search for lower electronic states, in the DFT code (203 atoms): 53 s on one H100."]}